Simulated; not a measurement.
{"formula": "Sc3SeS2", "space_group": "Immm", "property": "orbital make-up of the electronic states", "method": {"name": "r²SCAN, with Löwdin's projections of the states", "program": "our DFT code", "known_error": "In our tests on 61 crystals, our DFT code and VASP agreed within 0.05 eV on a centre and 1 point on a share nine times in ten, but another choice of orbitals often changes a share by 10 to 60% of itself, and typically moves a centre by 0.1 eV, or by 0.3 for an early metal's d and 0.7 for a metal's p."}, "notes": ["Our DFT code projects the states on free atoms' orbitals, made orthogonal by Löwdin's method, and our own script averages over energy, so counts and shares are approximate.", "A shell's centre is the mean energy of the middle 80% of its filled states, over all its element's atoms, and its marks are the means around their 10% and 90% points. Its count includes its share of the bonds, so a formally empty shell has one too.", "Energies are from the Fermi level, and states are counted down to −17 eV. A shell may have gaps between its marks, so its centre is a mean and needn't be a level. Weight in a distant band can pull a mark far out, and the centre too.", "Densities of states are of both spins, and are converged to about 5%, except beside narrow peaks and in dips. Those at the Fermi level are averaged over about 0.1 eV, so beside a steep edge they take in its tail.", "The rest of the states lies in shells that aren't named, such as most elements' outer s, or in no orbital, as between the atoms. Most metals' empty p shells aren't projected on, so their neighbours' counts and shares take in part of that weight.", "The d shell of Sc is wide enough to take in part of the neighbours' states, so its weight in the filled states and at the Fermi level can be too high.", "These states are calculated without spin–orbit coupling, which would split Se 4p."], "structure": {"cell": {"a": 3.742, "b": 5.292, "c": 11.253}, "sites": [["Sc", "2a", 0, 0, 0], ["Sc", "4i", 0, 0, 0.3193], ["Se", "2d", 0.5, 0, 0.5], ["S", "4j", 0.5, 0, 0.1632]], "relaxed_in": "r²SCAN", "starting_structure": "a calculated one from the Alexandria database"}, "values": {"filled_shells": {"Sc 3d": {"electrons_per_atom": 2.0, "centre_eV": -3.5, "lower_mark_eV": null, "upper_mark_eV": -0.2}, "Se 4p": {"electrons_per_atom": 4.8, "centre_eV": -5.19, "lower_mark_eV": -6.9, "upper_mark_eV": -4.0}, "S 3p": {"electrons_per_atom": 4.8, "centre_eV": -5.73, "lower_mark_eV": -7.0, "upper_mark_eV": -4.6}}, "states_at_the_fermi_level_per_eV_per_atom": 0.53, "mean_states_per_eV_per_atom_in_ranges_from_the_fermi_level": {"−1.5 to 0 eV": 0.31, "−0.3 to 0 eV": 0.47, "0 to 0.3 eV": 0.6, "0 to 1.5 eV": 1.03}, "shares_at_the_fermi_level_percent": {"Sc 3d": 86, "S 3p": 4, "Se 4p": 2, "the rest": 8}, "states_at_the_fermi_level_per_eV_per_atom_of_its_element": {"Sc 3d": 0.91, "Se 4p": 0.07, "S 3p": 0.059}}, "ground_state": {"method": "r²SCAN", "program": "our DFT code", "energy_above_hull_meV_per_atom": 53, "magnetic_order": "none"}, "notes_on_the_results": {"notes": ["Part of Sc 3d lies far down, among the s bands, which pull its lower mark down to −9.7 eV, so that isn't given as a value.", "Within 1.5 eV of the Fermi level the density of states, per eV and atom and averaged over about 0.1 eV, is highest (1.91) at the upper end of that range. Within 1.5 eV of the Fermi level it is lowest (0.12) at the lower end of that range."]}, "run_times": {"this_property": ["Our DFT code, r²SCAN single point with density of states (6 atoms, 10×10×10 k-mesh, 19×19×19 k-mesh for the density of states): 21 s on 16 vCPUs (AMD EPYC)."]}}